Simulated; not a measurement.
{"series": "Binding of I⁻, to give Zn(II) with n × iodide, at a net charge of +2 − n", "what_changes": "the number of ligands, n", "about": "These values are gathered from the members' own records, and the series may have further members that aren't given here. A pair of members is compared in the methods that have both. The methods disagree on it if two put it in opposite orders, each by more than any stated margin, and it's otherwise too close to tell if one is within that margin. Signs are counted likewise. A percentage is null where the mean size is within the margin. Agreement between methods doesn't show that they're right.", "quantities": [{"quantity": "log₁₀ K of binding, with 12 outer waters", "methods_and_checks": ["Single points in def2-TZVPD and SMD water, with any CCSD(T) in a local approximation (DLPNO) and near its basis limit, on B3LYP-D4's structures and vibrations of the lowest forms that a learned potential proposed, at 25 °C. Any CCSD(T) has ωB97M-V's outer waters. All methods share their arrangements, which scatter by about 6 kJ/mol a solute, so small differences between members may be chance. Against 553 binding constants that were measured, or follow from measured constants, ωB97M-V's values with 12 outer waters were 2.5 powers of ten off on average (50% of their mean size), with a mean error of +1.8. The other methods' average misses were: PBE0-D3(BJ) 3.3, r²SCAN-D4 2.9, CCSD(T) 2.5 (on 131). Between like-charged cases that differ only in the ion or the ligand, the 2741 changes were off by 67% of their measured mean size, and 92% of the 1754 of a power of ten or more had the right sign. Within one oxidation state, the 2708 changes were off by 67% of their measured mean size, and 92% of the 1736 of a power of ten or more had the right sign. The check of ωB97M-V, whose marks were 2 powers of ten, 50% and 85%, was missed."], "members": [{"member": "n = 1", "note": "[Zn(H₂O)₆]²⁺ + I⁻ ⇌ [ZnI(H₂O)₅]⁺ + H₂O.", "ωB97M-V": -0.1, "PBE0-D3(BJ)": 0.2, "r²SCAN-D4": -0.2, "CCSD(T)": 0.0}, {"member": "n = 2", "note": "[ZnI(H₂O)₅]⁺ + I⁻ ⇌ [ZnI₂(H₂O)₂] + 3 H₂O.", "ωB97M-V": -1.2, "PBE0-D3(BJ)": 2.8, "r²SCAN-D4": -0.1, "CCSD(T)": 2.1}], "agreement": {"margin": 0.5, "all methods": {"on_each_member's_sign": {"agree": 0, "disagree": 1, "too_close_to_tell": 1}, "on_each_pair's_order": {"agree": 0, "disagree": 1}}, "PBE0-D3(BJ) against ωB97M-V": {"on_each_member's_sign": {"agree": 0, "disagree": 1, "too_close_to_tell": 1}, "on_each_pair's_order": {"agree": 0, "disagree": 1}, "mean_difference": 2.15, "mean_absolute_difference_as_percent_of_the_mean_size": 330.8, "mean_absolute_difference_in_changes_between_members_as_percent_of_their_mean_size": 336.4}, "r²SCAN-D4 against ωB97M-V": {"on_each_member's_sign": {"agree": 0, "disagree": 0, "too_close_to_tell": 2}, "on_each_pair's_order": {"agree": 0, "disagree": 0, "too_close_to_tell": 1}, "mean_difference": 0.5, "mean_absolute_difference_as_percent_of_the_mean_size": 92.3, "mean_absolute_difference_in_changes_between_members_as_percent_of_their_mean_size": 109.1}, "CCSD(T) against ωB97M-V": {"on_each_member's_sign": {"agree": 0, "disagree": 1, "too_close_to_tell": 1}, "on_each_pair's_order": {"agree": 0, "disagree": 1}, "mean_difference": 1.7, "mean_absolute_difference_as_percent_of_the_mean_size": 261.5, "mean_absolute_difference_in_changes_between_members_as_percent_of_their_mean_size": 290.9}}}, {"quantity": "log₁₀ K of binding, with no outer waters", "methods_and_checks": ["Single points in def2-TZVPD and SMD water, with any CCSD(T) in a local approximation (DLPNO) and near its basis limit, on B3LYP-D4's structures and vibrations of the lowest forms that a learned potential proposed, at 25 °C. Each species' form was chosen by ωB97M-V, allowing for outer waters, and so needn't be its lowest without them, or in another method. Against 553 binding constants that were measured, or follow from measured constants, ωB97M-V's values with no outer waters were 9.3 powers of ten off on average (185% of their mean size), with a mean error of +9.3. The other methods' average misses were: PBE0-D3(BJ) 10.0, r²SCAN-D4 10.1, LC-ωPBE-D3(BJ) 10.4, CCSD(T) 9.1 (on 188). Between like-charged cases that differ only in the ion or the ligand, the 2741 changes were off by 121% of their measured mean size, and 93% of the 1754 of a power of ten or more had the right sign. Within one oxidation state, the 2708 changes were off by 120% of their measured mean size, and 93% of the 1736 of a power of ten or more had the right sign. The check of ωB97M-V, whose marks were 2 powers of ten, 50% and 85%, was missed."], "members": [{"member": "n = 1", "note": "[Zn(H₂O)₆]²⁺ + I⁻ ⇌ [ZnI(H₂O)₅]⁺ + H₂O.", "ωB97M-V": 3.3, "PBE0-D3(BJ)": 4.0, "r²SCAN-D4": 3.3, "LC-ωPBE-D3(BJ)": 4.0, "CCSD(T)": 3.5}, {"member": "n = 2", "note": "[ZnI(H₂O)₅]⁺ + I⁻ ⇌ [ZnI₂(H₂O)₂] + 3 H₂O.", "ωB97M-V": 6.4, "PBE0-D3(BJ)": 8.4, "r²SCAN-D4": 5.9, "LC-ωPBE-D3(BJ)": 9.2, "CCSD(T)": 9.6}], "agreement": {"margin": 0.5, "all methods": {"on_each_member's_sign": {"agree": 2, "disagree": 0}, "on_each_pair's_order": {"agree": 1, "disagree": 0}}, "PBE0-D3(BJ) against ωB97M-V": {"on_each_member's_sign": {"agree": 2, "disagree": 0}, "on_each_pair's_order": {"agree": 1, "disagree": 0}, "mean_difference": 1.35, "mean_absolute_difference_as_percent_of_the_mean_size": 27.8, "mean_absolute_difference_in_changes_between_members_as_percent_of_their_mean_size": 41.9}, "r²SCAN-D4 against ωB97M-V": {"on_each_member's_sign": {"agree": 2, "disagree": 0}, "on_each_pair's_order": {"agree": 1, "disagree": 0}, "mean_difference": -0.25, "mean_absolute_difference_as_percent_of_the_mean_size": 5.2, "mean_absolute_difference_in_changes_between_members_as_percent_of_their_mean_size": 16.1}, "LC-ωPBE-D3(BJ) against ωB97M-V": {"on_each_member's_sign": {"agree": 2, "disagree": 0}, "on_each_pair's_order": {"agree": 1, "disagree": 0}, "mean_difference": 1.75, "mean_absolute_difference_as_percent_of_the_mean_size": 36.1, "mean_absolute_difference_in_changes_between_members_as_percent_of_their_mean_size": 67.7}, "CCSD(T) against ωB97M-V": {"on_each_member's_sign": {"agree": 2, "disagree": 0}, "on_each_pair's_order": {"agree": 1, "disagree": 0}, "mean_difference": 1.7, "mean_absolute_difference_as_percent_of_the_mean_size": 35.1, "mean_absolute_difference_in_changes_between_members_as_percent_of_their_mean_size": 96.8}}}, {"quantity": "the product's shortest bond from the centre to that ligand, in Å", "methods_and_checks": ["B3LYP-D4 in C-PCM water, with no outer waters. Each species' form was chosen by ωB97M-V, allowing for outer waters, and so needn't be its lowest without them, or in another method."], "members": [{"member": "n = 1", "note": "In [ZnI(H₂O)₅]⁺.", "B3LYP-D4": 2.703}, {"member": "n = 2", "note": "In [ZnI₂(H₂O)₂].", "B3LYP-D4": 2.58}]}]}